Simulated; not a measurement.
{"formula": "Cs2Na2ThO4", "space_group": "C2/m", "property": "effective masses", "method": {"name": "r²SCAN without spin–orbit coupling or phonons, as the bare bands' conductivity masses, averaged over each edge's carriers at 300 K", "program": "The DFT code and BoltzTraP2 26.3.1"}, "notes": ["A carrier's mass is the harmonic mean over directions.", "The distance to the next band is the least at one k-point, among the states within 0.1 eV of the edge.", "In reality an actinide's 5f bands are much changed by spin–orbit coupling and by correlation, which are left out, so the figures for any edge that is made of them are only a rough guide.", "Coordinates of k are in the reciprocal axes of the conventional cell.", "The remaining notes are on the crystal's structure and ground state.", "The gap in r²SCAN is typically 20 to 30% too narrow, by our tests.", "With spin–orbit coupling a gap in r²SCAN is usually too narrow, so it needn't be nearer the real one than the gap without."], "caution": "Some of these results are doubtful; see the notes after them.", "values": {"electron_mass_mₑ": 0.53, "electron_masses_by_direction_mₑ": {"at 16° from the normal to the ab plane": 0.45, "along b": 0.54, "at 16° from a": 0.63}, "electron_density_of_states_mass_mₑ": 0.52, "effective_density_of_conduction_states_at_300_K_per_cm3": 9.4e+18, "conduction_bottom_at": "Γ", "distance_to_the_next_conduction_band_eV": 1.09, "hole_mass_mₑ": 6.7, "hole_masses_by_direction_mₑ": {"at 8° from the normal to the ab plane": 3.0, "at 8° from a": 16, "along b": 18}, "hole_density_of_states_mass_mₑ": 7.7, "effective_density_of_valence_states_at_300_K_per_cm3": 5.3e+20, "valence_top_at": "zone-boundary point k = (1, 0, −0.5)", "distance_to_the_next_valence_band_eV": 0.2}, "structure": {"cell": {"a": 13.729, "b": 3.803, "c": 9.569, "beta": 131.4}, "sites": [["Cs", "4i", 0.1627, 0, 0.7604], ["Na", "4i", 0.3474, 0, 0.6216], ["Th", "2a", 0, 0, 0], ["O", "4i", 0.199, 0, 0.2953], ["O", "4i", 0.4409, 0, 0.0847]], "relaxed_in": "r²SCAN", "starting_structure": "a calculated one from the Alexandria database"}, "ground_state": {"method": "r²SCAN", "program": "dft", "energy_above_hull_meV_per_atom": 0, "magnetic_order": "none"}, "notes_on_the_results": {"on_the_method": {"known_error": "We have no test on bands as narrow as its holes', whose masses depend strongly on the functional, and whose real carriers often hop as small polarons."}}, "run_times": {"this_property": ["r²SCAN single point with band energies (9 atoms, 48 k-points, bands at 88 k-points): 17 s on 4 vCPUs (Intel Xeon).", "r²SCAN single point with band energies, 4 runs (9 atoms, 48 k-points): from 4 s (bands at 135 k-points) to 12 s (bands at 299 k-points) on 16 vCPUs, summing to 29 s.", "BoltzTraP2, band interpolation and Boltzmann transport (9 atoms, 5 bands, 482 irreducible k-points): 9 s on 4 vCPUs (AMD EPYC).", "Together these used 9.5 vCPU-minutes."]}}